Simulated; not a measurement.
{"formula": "C18H14FNO2", "space_group": "P-1", "property": "refractive index and optical absorption", "method": {"name": "r²SCAN+rVV10 by independent particles, moved to HSE06's gap, without excitons, local fields, phonons or spin–orbit coupling", "program": "dft", "known_error": "In our tests on three crystals of molecules or rare-gas atoms the refractive index was 6 to 9% too high, partly because their relaxed cells are denser than the measured ones."}, "notes": ["Local fields, which are strong in a molecule or a molecular ion, would lower the index most along its bonds, and can halve the birefringence, though they hardly changed a carbonate's.", "The onsets rest on HSE06's gap, which is too narrow in such crystals, and leave out excitons, which lower a real edge and so take back much of that error, or reverse it. In our two tests, that gap lay 0.3 and 0.4 eV above the measured edge of absorption.", "Coordinates of k are in the reciprocal axes of the conventional cell.", "The remaining notes are on the crystal's structure and ground state.", "In a crystal of molecules, the gap in r²SCAN+rVV10 was typically 35 to 45% narrower than by G₀W₀ in our tests."], "values": {"refractive_index_at_long_wavelengths": 1.83, "electronic_permittivity": 3.34, "refractive_index_at_589_nm": 1.91, "refractive_index_at_589_nm_by_polarisation": {"at 38° from a": 1.59, "at 15° from c": 1.89, "at 44° from b": 2.19}, "birefringence_at_long_wavelengths": 0.479, "birefringence_at_589_nm": 0.605, "abbe_number": 12, "onset_of_direct_absorption_at_1_per_μm_eV": 3.59, "onset_above_band_gap_eV": 0.04, "onset_of_direct_absorption_at_10_per_μm_eV": 3.72, "direct_absorption_at_589_nm_per_μm": 0, "efficiency_of_an_ideal_solar_cell_0.5_μm_thick_by_direct_absorption_percent": 0.9}, "structure": {"cell": {"a": 8.99, "b": 9.377, "c": 9.63, "alpha": 104.14, "beta": 110.47, "gamma": 106.91}, "sites": [["C", "2i", 0.0257, 0.215, 0.4508], ["C", "2i", 0.0443, 0.2072, 0.1612], ["C", "2i", 0.0716, 0.9246, 0.8346], ["C", "2i", 0.0795, 0.921, 0.6908], ["C", "2i", 0.1383, 0.3488, 0.445], ["C", "2i", 0.1519, 0.346, 0.3021], ["C", "2i", 0.1772, 0.539, 0.7926], ["C", "2i", 0.2237, 0.4747, 0.9249], ["C", "2i", 0.2789, 0.5004, 0.3394], ["C", "2i", 0.2981, 0.0089, 0.3776], ["C", "2i", 0.3126, 0.535, 0.7321], ["C", "2i", 0.3183, 0.376, 0.8822], ["C", "2i", 0.3395, 0.5925, 0.4985], ["C", "2i", 0.3162, 0.913, 0.256], ["C", "2i", 0.4111, 0.171, 0.4557], ["C", "2i", 0.4425, 0.8657, 0.7082], ["C", "2i", 0.4588, 0.7628, 0.5871], ["C", "2i", 0.4449, 0.9715, 0.212], ["H", "2i", 0.018, 0.2154, 0.5606], ["H", "2i", 0.0508, 0.2031, 0.0501], ["H", "2i", 0.0459, 0.4615, 0.6959], ["H", "2i", 0.1135, 0.4031, 0.9377], ["H", "2i", 0.1584, 0.0321, 0.9429], ["H", "2i", 0.1717, 0.0258, 0.6913], ["H", "2i", 0.184, 0.6608, 0.8344], ["H", "2i", 0.1967, 0.9577, 0.4096], ["H", "2i", 0.3168, 0.5721, 0.0417], ["H", "2i", 0.3157, 0.5434, 0.2573], ["H", "2i", 0.3363, 0.8212, 0.7369], ["H", "2i", 0.3976, 0.2477, 0.5505], ["H", "2i", 0.4317, 0.6456, 0.7988], ["H", "2i", 0.4605, 0.8915, 0.121], ["O", "2i", 0.3626, 0.4082, 0.7693], ["O", "2i", 0.3593, 0.2833, 0.9381], ["N", "2i", 0.2547, 0.4998, 0.5645], ["F", "2i", 0.2043, 0.7547, 0.1785]], "relaxed_in": "r²SCAN+rVV10", "starting_structure": "a measured one from the Crystallography Open Database"}, "ground_state": {"method": "r²SCAN+rVV10", "program": "dft", "energy_above_hull_meV_per_atom": 222, "magnetic_order": "none"}, "notes_on_the_results": {"notes": ["Every transition is moved up by 0.63 eV, which makes the least direct gap 3.55 eV, as in HSE06. That is also its band gap.", "The transition across r²SCAN+rVV10's least direct gap, at the zone-boundary point k = (−0.5, 0.5, 0.5), is forbidden or nearly so: its Kane energy 2|p|²/m is under 0.01 eV. The first transition at that point whose mean Kane energy is 1 eV or more lies 0.28 eV higher.", "Some polarisation reaches 1 per μm at 3.57 eV, and at 4.16 eV all of them do, a spread of 0.59 eV. The first polarisation lies at 43° from b and the last at 39° from b, 82° apart.", "Up to 11 eV, the mean ε₂, smoothed by 0.1 eV, has 5 peaks, of which the lowest in energy and the most prominent are 6.3 at 3.9 eV, 3.7 at 4.5 eV, 4.1 at 6.0 eV and 1.8 at 6.8 eV.", "The remaining notes are on the crystal's structure and ground state.", "Its volume ends 6% smaller than in the measured structure from which it began. The calculation leaves out thermal and zero-point expansion."]}, "run_times": {"this_property": ["HSE06 single point with band energies (72 atoms, 18 k-points, bands at 8 k-points): 32 s on 32 vCPUs (AMD EPYC).", "r²SCAN+rVV10 single point with independent-particle optics (72 atoms, 36 k-points, 277 bands, k·p interpolation between the k-points): 2.0 min on 16 vCPUs (Intel Xeon).", "r²SCAN+rVV10 single point with independent-particle optics (72 atoms, 36 k-points, 1 k-point for the optics, 99 empty bands): 60 s on 16 vCPUs (Intel Xeon).", "Together these used 65 vCPU-minutes."]}}